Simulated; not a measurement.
{"formula": "V4OF11", "space_group": "P1", "property": "surface energy and band edges", "of": {"face": "(0 1 0)", "terminations": ["2 F, with V2OF at 1.02 Å beneath it as cut", "2 F, with V2F2 at 1.03 Å beneath it as cut"]}, "method": {"name": "r²SCAN+U (U = 1 eV on V) on a slab, with HSE06 for the band edges that are marked so", "program": "dft", "known_error": "Magnets with a gap are untested, and on ten faces of other crystals ionisation energies were on average 0.8 eV too low in r²SCAN and 0.4 eV off in HSE06, and up to 1.7 and 1.1 too low. No slab in those tests had a U."}, "notes": ["The slab was started in the crystal's magnetic order, and no other was tried at the face.", "The band edges are the crystal's own, and leave out the face's states in the gap, which either side may hold.", "The moments are sizes, for each element's outermost atoms, however deep those lie. Each is within a sphere whose radius is about 0.4 of its atom's shortest bond, so a change in that bond at the face changes the value by that alone.", "The cut breaks 10.7 V–F (1.91 to 1.95 Å) bonds per nm², for the two new faces together.", "The slab's two sides differ, so its energy and stress are their means, and any pair of numbers is in the order of the terminations.", "The slab is bare and stoichiometric. A learned potential (PET-OMat) chose its cut and starting positions, from which r²SCAN+U relaxed it, with its middle held. A reconstruction may have been missed.", "The remaining notes are on the crystal's structure and ground state.", "In our tests on five chlorides and bromides, the gap in r²SCAN with a U was up to 1.5 eV too narrow. We have tested no fluoride, whose gap may be several eV too narrow.", "r²SCAN+U can choose the wrong magnetic order, or give one to a crystal that really has none."], "caution": "Some of these results are doubtful; see the notes after them.", "structure": {"cell": {"a": 5.106, "b": 5.336, "c": 7.325, "alpha": 85.84, "beta": 89.45, "gamma": 89.97}, "sites": [["V", "1a", 0, 0, 0], ["V", "1a", 0.0016, 0.0005, 0.502], ["V", "1a", 0.5019, 0.5004, -0.0003], ["V", "1a", 0.5124, 0.5006, 0.4781], ["O", "1a", 0.589, 0.5004, 0.259], ["F", "1a", 0.1208, 0.0021, 0.7541], ["F", "1a", 0.19, 0.3098, 0.4484], ["F", "1a", 0.1886, 0.6907, 0.0507], ["F", "1a", 0.307, 0.8102, 0.4453], ["F", "1a", 0.3135, 0.195, 0.0575], ["F", "1a", 0.3997, 0.4986, 0.7393], ["F", "1a", 0.6859, 0.8058, 0.9397], ["F", "1a", 0.6967, 0.1936, 0.5599], ["F", "1a", 0.8086, 0.6924, 0.5577], ["F", "1a", 0.8103, 0.3082, 0.9456], ["F", "1a", 0.8816, 0.9976, 0.2482]], "relaxed_in": "r²SCAN+U (U = 1 eV on V)", "starting_structure": "a calculated one from the Materials Project", "slab": {"atoms": 48, "thickness_A": 16.0, "surface_cell": {"a": 5.11, "b": 7.32, "gamma": 90.5}}}, "values": {"mean_surface_energy_J_per_m2": 0.94, "ionisation_energy_eV": [7.58, 7.33], "electron_affinity_eV": [6.28, 6.03], "ionisation_energy_hse06_eV": [8.67, 8.42], "electron_affinity_hse06_eV": [5.88, 5.63], "filled_surface_states_above_valence_top_eV": 0.52, "mean_tensile_surface_stress_averaged_over_directions_N_per_m": -0.1, "outer_atoms_move_out_from_slab_middle_A": [{"F": {"least": -0.07, "greatest": 0.61}}, {"F": {"least": 0.11, "greatest": 0.53}}], "moment_within_spheres_of_topmost_atoms_μB": [{"V": {"least": 0.87, "greatest": 1.32}}, {"V": 1.42}], "their_moment_within_spheres_in_the_crystal_μB": [{"V": {"least": 0.89, "greatest": 1.46}}, {"V": 1.54}]}, "ground_state": {"method": "r²SCAN+U", "program": "dft", "energy_above_hull_meV_per_atom": 2, "magnetic_order": "ferromagnetic"}, "notes_on_the_results": {"notes": ["Relaxing moves F atoms by up to 1.2 Å, so the values are of a face that has rearranged, and may no longer end as it was cut.", "In HSE06 the crystal and the slab may have their open shells in different states, so its band edges are less sure.", "In the slab's middle, the orbitals that have a U started from the crystal's own filling. Near its faces they went on from a thinner slab's, which had started from that too. The free atoms were slightly shaken. Some or all of the outer V ions ended in another filling than the crystal's. The outer ions' other fillings weren't searched, and one may lie lower.", "Another cut of this face gives 0.91 J/m², as the mean of its two sides."]}, "run_times": {"this_property": ["The learned potential PET-OMat, first guess at the structure, which DFT may not use (16 atoms): 16 s on 4 vCPUs (AMD EPYC).", "The learned potential PET-OMat, screening and relaxations of candidate slabs, 3 runs (at most 96 atoms): from 2.0 min (1 face) to 12 min (13 faces) on 16 vCPUs (AMD EPYC), summing to 17 min.", "r²SCAN+U single point, 25 runs (spin-polarised): from 16 s (16 atoms, 4×4×4 k-mesh) to 47 min (48 atoms, 121 k-points, cell with vacuum) on 16 vCPUs, summing to 2.2 h.", "r²SCAN+U relaxation in a fixed cell, 12 runs (spin-polarised): from 35 s (16 atoms, 168 k-points, 6 steps) to 11 min (48 atoms, 20 k-points, cell with vacuum, 8 steps) on 16 vCPUs, summing to 34 min.", "r²SCAN+U single point with band energies, 3 runs (48 atoms, spin-polarised, cell with vacuum): from 84 s to 2.5 min (both of those: 24 k-points, bands at 29 k-points) on 16 vCPUs, summing to 6.0 min.", "r²SCAN+U single point with band energies (16 atoms, 32 k-points, bands at 1 k-point, spin-polarised): 43 s on 4 vCPUs (Intel Xeon).", "HSE06 single point with band energies (16 atoms, 32 k-points, bands at 1 k-point, spin-polarised): 85 s on 16 vCPUs (AMD EPYC).", "HSE06 single point, 3 runs (32 atoms, 12 k-points, spin-polarised, cell with vacuum): 63 to 78 min each on 16 vCPUs (Intel Xeon), summing to 3.5 h.", "Together these used 106 vCPU-hours.", "These runs were for 5 cuts of its faces together."]}}